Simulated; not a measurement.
{"material": "amorphous SiO₂/largely crystalline HfO₂ with an oxide layer of Cs", "family": "dipole layers between amorphous silica and largely crystalline hafnia", "design": {"dopant": "Cs", "codopant": null, "share": 50}, "added_cations_1e14_per_cm2": {"Cs": 7.26}, "method": "Learned potentials made this structure. NEP89 quenched the two films, and PET-MAD relaxed them, and then, with every mass set to 25 u, melted the middle of the stack at 5000 K, held it at 3200 K for 4.5 ps, cooled it to 1400 K in 9 ps and then to 100 K, and relaxed it. r²SCAN at 500 eV (PAW, Γ point, dipole correction) then relaxed it for up to 12 steps, towards 0.12 eV/Å. Atoms tagged 0 stayed where the potentials put them, and those tagged 2 moved as one body. The undoped stacks' and crystalline oxides' values were calculated beforehand in the DFT code, with the same PAW files. A threshold shift is the vacuum step of a blank, which is the same stack with a layer of HfO₂, less this stack's.", "check_against_measurements": "This method missed its check: for six elements, differences between mean shifts were 0.32 V off, where 0.25 was allowed and predicting no change gives 0.44. That supports a large change's direction, and not its size. The other quantities are unchecked. No measured shift was compared for Cs.", "limits": "There is no silicon channel, gate metal or fixed charge, and the layer was put at the interface by hand. The potentials have no explicit long-range electrostatics. PET-MAD's energies favour large dipoles more than r²SCAN's do, so it probably exaggerates differences between layers. The slab's free faces can set its gap. The melt's height is fixed by an assumed volume for each oxide, which the added thickness mostly repeats.", "note": "This is one small glass. Its step scatters from glass to glass by 0.6 to 1.2 V, depending on the layer, so only the mean of many is a prediction. A state's shares are as the DFT code divides it among the atoms, and another division would give other shares.", "zero_of_the_shifts": "The blank only adds HfO₂ to HfO₂, which should shift nothing, yet its vacuum step lies 0.26 ± 0.05 V from that of the stack with no layer, for an unknown cause. So the zero of these shifts is unsure by about that much, and those from the blank were mostly more negative than the measured ones.", "threshold_shift_of_all_cells_V": {"mean": -2.41, "standard_error": 0.131, "cells": 118, "mean_from_the_stack_with_no_layer": -2.133}, "left_out_of_the_mean_because": "the gap was under 0.2 eV", "r2SCAN": {"vacuum_step_hafnia_less_silica_eV": 3.06, "slab_gap_eV": 0.038, "highest_filled_state_shares": {"O": 0.95, "Si": 0.0, "Hf": 0.0, "Cs": 0.05}, "lowest_empty_state_shares": {"O": 0.4, "Si": 0.59, "Hf": 0.0, "Cs": 0.01}, "threshold_shift_V": -4.067, "largest_force_left_eV_per_angstrom": 0.283, "dopants": {"Cs": {"effective_coordination_number": 4.78, "oxygen_bond_angstrom": 2.961, "share_of_its_oxygens_on_Si": 0.52, "share_of_its_oxygens_on_Hf": 0.42}}, "Si_O_Si_bridges": 46, "oxygens_on_one_Si": 2, "O_O_bonds": 1}, "structure_from_the_learned_potentials": {"cell_angstrom": [10.5, 10.5, 31.0], "elements": "O Si O Si O O O O O O Si O Si O O O O Si O Si O O O Si O O Si O O O O Si Si Si O O Si O Si O O O O O O O Si Si Si O Si O Si Si O Si O O O O Si O Si Si O O O O O O Si O O Hf O O Hf Hf Hf Hf O Hf O O Hf O Hf Hf Hf Hf O Hf O O O Hf O O Hf Hf O O O O O O O O O O O Hf Hf O O O O O Hf O Hf Hf O Hf Hf O O O Hf O O O O O O O Hf O O O O O O O Cs O Cs Cs O Cs O Cs Cs O Cs Cs", "tags": "011100111010010010100100011001100000111000110001110100000111101111111011211212222112122221111221122112222122121211212221211211122221121111121211111111111111", "positions_angstrom": [[3.092, 1.121, 7.858], [0.353, 8.57, 11.627], [5.315, 5.941, 10.102], [6.006, 9.291, 11.238], [2.183, 6.984, 6.067], [3.866, 6.94, 8.108], [1.814, 2.184, 9.907], [10.224, 8.174, 10.187], [2.819, 0.772, 11.904], [9.058, 6.115, 8.776], [2.875, 9.865, 11.049], [5.565, 9.463, 7.7], [1.804, 0.98, 8.824], [0.203, 5.679, 10.673], [3.583, 2.873, 6.044], [0.832, 9.074, 6.705], [9.11, 1.543, 10.502], [8.568, 6.41, 7.266], [2.072, 10.118, 9.662], [7.041, 9.083, 8.261], [3.903, 4.361, 8.341], [10.356, 7.386, 12.659], [1.005, 6.893, 8.378], [4.42, 4.039, 6.827], [9.868, 6.897, 6.376], [5.946, 7.824, 11.973], [7.155, 1.272, 13.186], [9.535, 0.22, 5.697], [8.294, 2.97, 8.327], [0.559, 2.061, 12.246], [4.439, 9.56, 10.825], [8.001, 0.454, 6.23], [0.483, 0.132, 6.432], [3.167, 1.306, 6.253], [6.786, 10.088, 5.492], [8.024, 4.979, 6.643], [2.854, 5.073, 11.895], [8.792, 1.005, 13.194], [7.769, 4.329, 13.112], [7.524, 7.674, 7.508], [7.779, 2.079, 6.051], [0.487, 0.898, 7.879], [6.904, 9.078, 9.879], [9.361, 4.78, 12.726], [7.997, 10.326, 7.759], [5.934, 3.531, 7.034], [3.774, 6.914, 6.463], [9.416, 2.964, 9.578], [2.008, 2.143, 11.532], [2.006, 8.663, 11.742], [7.532, 3.424, 6.975], [4.241, 5.713, 12.495], [3.947, 5.738, 9.214], [5.308, 9.598, 6.103], [4.627, 8.132, 5.751], [0.841, 7.464, 6.855], [4.285, 0.281, 5.685], [7.211, 2.836, 12.504], [6.566, 0.102, 12.041], [10.366, 10.06, 11.927], [9.778, 1.072, 11.923], [4.343, 5.45, 5.999], [10.367, 6.709, 9.499], [5.619, 6.241, 11.7], [6.858, 5.361, 12.178], [1.549, 5.427, 12.805], [2.923, 3.427, 11.933], [2.793, 5.597, 10.35], [7.617, 4.446, 14.654], [1.712, 0.873, 5.62], [0.025, 5.781, 12.274], [6.432, 1.188, 14.556], [3.738, 3.099, 23.501], [6.486, 8.375, 20.377], [2.532, 3.098, 19.866], [8.939, 8.346, 25.456], [1.336, 8.405, 19.755], [10.236, 3.094, 25.084], [2.324, 8.347, 23.983], [4.988, 3.095, 25.085], [6.459, 10.095, 23.694], [6.493, 1.305, 20.356], [5.318, 10.087, 19.828], [8.988, 6.594, 23.498], [9.253, 10.074, 21.312], [8.938, 1.348, 25.456], [10.235, 6.594, 25.084], [10.237, 10.094, 25.085], [7.573, 1.345, 23.98], [1.24, 4.819, 20.302], [2.584, 8.364, 21.758], [3.964, 3.087, 21.324], [7.752, 3.018, 19.861], [8.988, 10.094, 23.498], [3.69, 8.348, 25.459], [6.489, 4.846, 19.781], [10.305, 8.31, 21.237], [3.689, 4.852, 25.46], [2.323, 4.848, 23.984], [3.91, 6.627, 21.339], [2.125, 2.825, 15.784], [0.88, 4.845, 25.506], [3.689, 1.348, 25.458], [8.939, 4.847, 25.456], [1.21, 6.597, 23.695], [1.119, 2.454, 16.715], [8.989, 3.095, 23.497], [6.132, 8.344, 25.504], [0.043, 3.119, 19.815], [6.461, 3.094, 23.695], [2.52, 6.52, 19.848], [4.987, 10.094, 25.085], [1.207, 1.393, 20.264], [7.859, 8.354, 21.874], [6.131, 1.345, 25.506], [5.243, 6.876, 19.758], [1.21, 3.095, 23.696], [1.21, 10.097, 23.696], [7.574, 4.845, 23.98], [7.829, 1.344, 21.865], [2.322, 1.346, 23.984], [9.187, 6.538, 21.286], [10.475, 6.28, 19.637], [7.573, 8.346, 23.981], [3.876, 10.071, 21.389], [2.58, 4.845, 21.866], [7.795, 10.078, 19.869], [3.738, 10.096, 23.5], [4.986, 6.594, 25.084], [6.459, 6.595, 23.693], [3.739, 6.598, 23.5], [10.371, 4.83, 21.748], [2.539, 1.34, 21.835], [0.881, 8.345, 25.508], [5.262, 2.797, 19.73], [5.07, 1.309, 21.763], [9.128, 3.142, 21.369], [5.027, 4.842, 21.289], [1.257, 8.305, 17.845], [0.881, 1.344, 25.508], [2.553, 10.195, 19.826], [6.131, 4.844, 25.506], [5.101, 8.379, 21.794], [10.321, 1.357, 21.691], [3.821, 1.304, 17.626], [7.85, 4.841, 21.771], [8.151, 2.725, 16.924], [5.628, 2.187, 9.936], [6.199, 4.807, 17.923], [4.848, 3.65, 14.939], [7.74, 6.694, 19.847], [1.086, 0.069, 15.265], [4.032, 6.686, 17.308], [0.042, 10.299, 19.672], [0.487, 5.162, 16.274], [8.924, 8.366, 17.577]]}, "structure_after_r2SCAN": {"cell_angstrom": [10.5, 10.5, 31.0], "elements": "O Si O Si O O O O O O Si O Si O O O O Si O Si O O O Si O O Si O O O O Si Si Si O O Si O Si O O O O O O O Si Si Si O Si O Si Si O Si O O O O Si O Si Si O O O O O O Si O O Hf O O Hf Hf Hf Hf O Hf O O Hf O Hf Hf Hf Hf O Hf O O O Hf O O Hf Hf O O O O O O O O O O O Hf Hf O O O O O Hf O Hf Hf O Hf Hf O O O Hf O O O O O O O Hf O O O O O O O Cs O Cs Cs O Cs O Cs Cs O Cs Cs", "tags": "011100111010010010100100011001100000111000110001110100000111101111111011211212222112122221111221122112222122121211212221211211122221121111121211111111111111", "positions_angstrom": [[3.092, 1.121, 7.858], [0.362, 8.545, 11.642], [5.317, 5.944, 10.07], [5.974, 9.263, 11.192], [2.183, 6.984, 6.067], [3.866, 6.94, 8.108], [1.813, 2.182, 9.892], [10.22, 8.146, 10.199], [2.825, 0.748, 11.846], [9.058, 6.115, 8.776], [2.86, 9.834, 11.016], [5.565, 9.463, 7.7], [1.804, 0.98, 8.824], [0.165, 5.646, 10.691], [3.583, 2.873, 6.044], [0.832, 9.074, 6.705], [9.15, 1.492, 10.468], [8.568, 6.41, 7.266], [2.063, 10.1, 9.621], [7.041, 9.083, 8.261], [3.903, 4.361, 8.341], [10.363, 7.361, 12.662], [1.005, 6.893, 8.378], [4.42, 4.039, 6.827], [9.868, 6.897, 6.376], [5.899, 7.813, 11.951], [7.108, 1.278, 13.061], [9.535, 0.22, 5.697], [8.294, 2.97, 8.327], [0.539, 2.075, 12.196], [4.415, 9.519, 10.737], [8.001, 0.454, 6.23], [0.483, 0.132, 6.432], [3.167, 1.306, 6.253], [6.786, 10.088, 5.492], [8.024, 4.979, 6.643], [2.859, 5.045, 11.882], [8.721, 0.968, 13.108], [7.704, 4.31, 13.064], [7.524, 7.674, 7.508], [7.779, 2.079, 6.051], [0.487, 0.898, 7.879], [6.9, 9.011, 9.856], [9.338, 4.781, 12.796], [7.997, 10.326, 7.759], [5.934, 3.531, 7.034], [3.774, 6.914, 6.463], [9.297, 2.999, 9.697], [1.998, 2.117, 11.529], [2.016, 8.606, 11.68], [7.532, 3.424, 6.975], [4.259, 5.669, 12.452], [3.947, 5.738, 9.214], [5.308, 9.598, 6.103], [4.627, 8.132, 5.751], [0.841, 7.464, 6.855], [4.285, 0.281, 5.685], [7.226, 2.833, 12.371], [6.54, 0.103, 11.901], [10.393, 10.04, 11.904], [9.792, 1.04, 11.925], [4.343, 5.45, 5.999], [10.371, 6.684, 9.518], [5.622, 6.222, 11.674], [6.906, 5.377, 12.068], [1.553, 5.386, 12.785], [2.927, 3.4, 11.897], [2.788, 5.584, 10.336], [7.388, 4.381, 14.572], [1.712, 0.873, 5.62], [0.012, 5.752, 12.304], [6.276, 1.144, 14.349], [2.612, 2.309, 23.074], [5.371, 7.595, 19.978], [1.419, 2.32, 19.452], [7.812, 7.555, 25.028], [0.18, 7.623, 19.379], [9.109, 2.304, 24.656], [1.198, 7.557, 23.555], [3.861, 2.305, 24.658], [5.333, 9.305, 23.266], [5.376, 0.52, 19.917], [4.185, 9.285, 19.388], [7.861, 5.804, 23.07], [8.118, 9.287, 20.879], [7.812, 0.557, 25.028], [9.109, 5.804, 24.656], [9.11, 9.304, 24.657], [6.446, 0.555, 23.552], [0.118, 4.027, 19.906], [1.447, 7.584, 21.288], [2.85, 2.314, 20.903], [6.657, 2.207, 19.454], [7.861, 9.304, 23.071], [2.563, 7.558, 25.031], [5.404, 4.047, 19.445], [9.172, 7.514, 20.823], [2.563, 4.061, 25.032], [1.197, 4.058, 23.556], [2.782, 5.839, 20.91], [1.15, 1.744, 15.354], [-0.247, 4.055, 25.078], [2.563, 0.558, 25.031], [7.812, 4.056, 25.029], [0.084, 5.807, 23.267], [0.221, 1.552, 16.478], [7.863, 2.305, 23.07], [5.006, 7.554, 25.076], [-1.074, 2.326, 19.381], [5.334, 2.304, 23.267], [1.385, 5.715, 19.42], [3.86, 9.304, 24.657], [0.118, 0.6, 19.828], [6.744, 7.59, 21.456], [5.005, 0.554, 25.079], [4.118, 6.087, 19.347], [0.083, 2.305, 23.269], [0.084, 9.307, 23.268], [6.447, 4.055, 23.553], [6.709, 0.544, 21.428], [1.196, 0.556, 23.556], [8.07, 5.742, 20.9], [9.311, 5.447, 19.235], [6.446, 7.555, 23.553], [2.758, 9.283, 20.954], [1.464, 4.06, 21.44], [6.667, 9.294, 19.443], [2.612, 9.306, 23.072], [3.86, 5.804, 24.656], [5.333, 5.804, 23.266], [2.612, 5.808, 23.072], [9.251, 4.02, 21.351], [1.429, 0.542, 21.39], [-0.246, 7.555, 25.08], [4.17, 2.078, 19.295], [3.952, 0.529, 21.301], [8.03, 2.326, 20.961], [3.906, 4.07, 20.906], [0.185, 7.424, 17.461], [-0.246, 0.554, 25.08], [1.444, 9.395, 19.363], [5.005, 4.054, 25.078], [3.974, 7.602, 21.373], [9.212, 0.559, 21.237], [2.778, 0.426, 17.165], [6.717, 4.029, 21.32], [7.732, 2.14, 16.889], [5.521, 2.24, 9.987], [5.414, 4.191, 17.533], [4.445, 3.255, 15.142], [6.604, 5.9, 19.513], [-0.799, -0.957, 15.869], [2.921, 6.699, 17.022], [-1.06, 9.498, 19.234], [0.275, 4.174, 16.108], [7.679, 6.349, 16.965]]}, "run_times": ["melt and quench of 2 cells with the learned potential PET-MAD, 64 runs (156 atoms): 2,062 to 5,764 s each on 4 vCPUs (AMD EPYC, Intel Xeon).", "r²SCAN relaxation, 125 runs (156 atoms): 145 to 1,074 s each on 16 vCPUs (AMD EPYC, Intel Xeon).", "HSE06 single point, 4 runs (156 atoms): 440 to 993 s each on 16 vCPUs (AMD EPYC, Intel Xeon)."]}